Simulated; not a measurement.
{"formula": "CsGdZnSe3", "space_group": "Cmcm", "property": "band gap and magnetic moments under pressure", "method": {"name": "r²SCAN+rVV10, from cells of slightly less and more volume with the shape and atoms relaxed, at 0 K", "program": "dft", "known_error": "In our tests of r²SCAN on nine mostly stiff crystals without moments, the gap's dE/d ln V was on average 1.0 eV from the measured one and its dE/dP 7 meV per GPa, though a soft crystal's error per GPa can be many times that, and those tests say nothing of a magnet's slopes."}, "notes": ["The remaining notes are on the crystal's structure and ground state.", "The gap in r²SCAN+rVV10 is typically 20 to 30% too narrow, by our tests.", "r²SCAN+rVV10 can choose the wrong magnetic order, or give one to a crystal that really has none."], "caution": "Some of these results are doubtful; see the notes after them.", "values": {"gap_slope_with_pressure_meV_per_GPa": null, "gap_slope_with_log_volume_eV": null, "least_direct_gap_slope_with_log_volume_eV": -0.03, "log_moment_slope_with_log_volume": 0.01, "hydrostatic_bulk_modulus_GPa": 27.0}, "structure": {"cell": {"a": 4.159, "b": 15.771, "c": 10.997}, "sites": [["Cs", "4c", 0, 0.2592, 0.25], ["Gd", "4a", 0, 0, 0], ["Zn", "4c", 0, 0.5407, 0.25], ["Se", "4c", 0, 0.9459, 0.25], ["Se", "8f", 0, 0.38, 0.5608]], "relaxed_in": "r²SCAN+rVV10", "starting_structure": "a measured one from the Crystallography Open Database"}, "ground_state": {"method": "r²SCAN+rVV10", "program": "dft", "energy_above_hull_meV_per_atom": 0, "band_gap_eV": 2.58, "magnetic_order": "antiferromagnetic"}, "notes_on_the_results": {"notes": ["With 2% less and more volume (steps of 0.02 in ln V), and the shape and atoms relaxed, in the same magnetic order, the pressure changes by +0.56 and −0.51 GPa, which is a bulk modulus of 27.0 GPa. Each 1% of volume changes a by 0.23%, b by 0.56% and c by 0.21%.", "The r²SCAN+rVV10 gap changes by −36 meV when squeezed and by +12 meV when stretched. Those make no single slope, as the bottom of the conduction bands moves to another k-point when squeezed. The squeezed side alone gives a dE/d ln V of 1.82 eV and the stretched side 0.62, and neither counts as a result.", "The least direct gap changes by −2 meV when squeezed and by −3 meV when stretched, so its dE/d ln V is −0.03 eV and its dE/dP is 1.0 meV per GPa. The two sides differ, so that slope is rough.", "The integral of the spin density's size, which is 1.19 μB per atom, changes by −0.01% when squeezed and by +0.01% when stretched, so d ln m/d ln V is 0.01.", "A slope of under 1 eV in the volume is within the method's error, so even its sign is unsure."]}, "run_times": {"this_property": ["r²SCAN+rVV10 relaxation in a fixed cell, 7 runs (24 atoms, 60 k-points, spin-polarised): from 39 s (1 step) to 1.7 min (4 steps) on 16 vCPUs (AMD EPYC), summing to 8.7 min.", "r²SCAN+rVV10 single point with band energies, 3 runs (24 atoms, 60 k-points, spin-polarised): from 85 s (bands at 57 k-points) to 1.8 min (bands at 58 k-points) on 16 vCPUs (AMD EPYC), summing to 4.7 min.", "Together these used 3.6 vCPU-hours."]}}